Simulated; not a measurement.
{"series": "an adatom's exchange into the top layer, as the face changes (dopant: Zn; its sublattice: cation sites; crystal: GaN; cover: none)", "what_changes": "the face", "about": "These values are gathered from the members' own records, and the series may have further members that aren't given here. A pair of members is compared in the methods that have both. The methods disagree on it if two put it in opposite orders, each by more than any stated margin, and it's otherwise too close to tell if one is within that margin. Signs are counted likewise. A percentage is null where the mean size is within the margin. Agreement between methods doesn't show that they're right.", "quantities": [{"quantity": "the barrier from the lowest earlier minimum on the surface to the saddle, in eV", "methods_and_checks": ["Plane-wave PAW DFT on slabs in the DFT code, with no zero-point terms. A learned potential proposed the structures, r²SCAN+rVV10 converged them, and any other method is a single point on those. This sort of step hasn't been checked against measurements. Where 17 of our saddles' energies from the gas were set against experiments, mostly for small molecules on silicon and metals, r²SCAN+rVV10 was off by 0.38 eV on average (70% of their mean size), and too low in 16. On the same structures the error was 0.30 eV (55%) in rev-vdW-DF2, 0.28 eV (51%) in RPBE. RPBE has no dispersion term, so can put a state that dispersion binds, as it does a large adsorbed molecule, far too high. The methods' agreement is therefore also counted without it."], "members": [{"member": "(10-10)", "r²SCAN+rVV10": 1.19, "HSE06-D3(BJ)": 1.27, "rev-vdW-DF2": 1.23, "RPBE": 1.22, "ωB97M-V": 1.23}, {"member": "(11-20)", "r²SCAN+rVV10": 1.84, "HSE06-D3(BJ)": 1.96, "rev-vdW-DF2": 1.77, "RPBE": 1.71, "ωB97M-V": 1.9}], "agreement": {"margin": 0.03, "all methods but RPBE": {"on_each_member's_sign": {"agree": 2, "disagree": 0}, "on_each_pair's_order": {"agree": 1, "disagree": 0}}, "all methods": {"on_each_member's_sign": {"agree": 2, "disagree": 0}, "on_each_pair's_order": {"agree": 1, "disagree": 0}}, "HSE06-D3(BJ) against r²SCAN+rVV10": {"on_each_member's_sign": {"agree": 2, "disagree": 0}, "on_each_pair's_order": {"agree": 1, "disagree": 0}, "mean_difference": 0.1, "mean_absolute_difference_as_percent_of_the_mean_size": 6.6, "mean_absolute_difference_in_changes_between_members_as_percent_of_their_mean_size": 6.2}, "rev-vdW-DF2 against r²SCAN+rVV10": {"on_each_member's_sign": {"agree": 2, "disagree": 0}, "on_each_pair's_order": {"agree": 1, "disagree": 0}, "mean_difference": -0.015, "mean_absolute_difference_as_percent_of_the_mean_size": 3.6, "mean_absolute_difference_in_changes_between_members_as_percent_of_their_mean_size": 16.9}, "ωB97M-V against r²SCAN+rVV10": {"on_each_member's_sign": {"agree": 2, "disagree": 0}, "on_each_pair's_order": {"agree": 1, "disagree": 0}, "mean_difference": 0.05, "mean_absolute_difference_as_percent_of_the_mean_size": 3.3, "mean_absolute_difference_in_changes_between_members_as_percent_of_their_mean_size": 3.1}, "RPBE against r²SCAN+rVV10": {"on_each_member's_sign": {"agree": 2, "disagree": 0}, "on_each_pair's_order": {"agree": 1, "disagree": 0}, "mean_difference": -0.05, "mean_absolute_difference_as_percent_of_the_mean_size": 5.3, "mean_absolute_difference_in_changes_between_members_as_percent_of_their_mean_size": 24.6}}}, {"quantity": "the largest rise on the whole way from the reactants to the products, any desorption included, in eV", "methods_and_checks": ["Plane-wave PAW DFT on slabs in the DFT code, with no zero-point terms. A learned potential proposed the structures, r²SCAN+rVV10 converged them, and any other method is a single point on those. This sort of step hasn't been checked against measurements. Where 17 of our saddles' energies from the gas were set against experiments, mostly for small molecules on silicon and metals, r²SCAN+rVV10 was off by 0.38 eV on average (70% of their mean size), and too low in 16. On the same structures the error was 0.30 eV (55%) in rev-vdW-DF2, 0.28 eV (51%) in RPBE. RPBE has no dispersion term, so can put a state that dispersion binds, as it does a large adsorbed molecule, far too high. The methods' agreement is therefore also counted without it."], "members": [{"member": "(10-10)", "r²SCAN+rVV10": 1.19, "HSE06-D3(BJ)": 1.27, "rev-vdW-DF2": 1.23, "RPBE": 1.22, "ωB97M-V": 1.23}, {"member": "(11-20)", "r²SCAN+rVV10": 1.84, "HSE06-D3(BJ)": 1.96, "rev-vdW-DF2": 1.77, "RPBE": 1.71, "ωB97M-V": 1.9}], "agreement": {"margin": 0.03, "all methods but RPBE": {"on_each_member's_sign": {"agree": 2, "disagree": 0}, "on_each_pair's_order": {"agree": 1, "disagree": 0}}, "all methods": {"on_each_member's_sign": {"agree": 2, "disagree": 0}, "on_each_pair's_order": {"agree": 1, "disagree": 0}}, "HSE06-D3(BJ) against r²SCAN+rVV10": {"on_each_member's_sign": {"agree": 2, "disagree": 0}, "on_each_pair's_order": {"agree": 1, "disagree": 0}, "mean_difference": 0.1, "mean_absolute_difference_as_percent_of_the_mean_size": 6.6, "mean_absolute_difference_in_changes_between_members_as_percent_of_their_mean_size": 6.2}, "rev-vdW-DF2 against r²SCAN+rVV10": {"on_each_member's_sign": {"agree": 2, "disagree": 0}, "on_each_pair's_order": {"agree": 1, "disagree": 0}, "mean_difference": -0.015, "mean_absolute_difference_as_percent_of_the_mean_size": 3.6, "mean_absolute_difference_in_changes_between_members_as_percent_of_their_mean_size": 16.9}, "ωB97M-V against r²SCAN+rVV10": {"on_each_member's_sign": {"agree": 2, "disagree": 0}, "on_each_pair's_order": {"agree": 1, "disagree": 0}, "mean_difference": 0.05, "mean_absolute_difference_as_percent_of_the_mean_size": 3.3, "mean_absolute_difference_in_changes_between_members_as_percent_of_their_mean_size": 3.1}, "RPBE against r²SCAN+rVV10": {"on_each_member's_sign": {"agree": 2, "disagree": 0}, "on_each_pair's_order": {"agree": 1, "disagree": 0}, "mean_difference": -0.05, "mean_absolute_difference_as_percent_of_the_mean_size": 5.3, "mean_absolute_difference_in_changes_between_members_as_percent_of_their_mean_size": 24.6}}}, {"quantity": "the reaction energy, in eV", "methods_and_checks": ["Plane-wave PAW DFT on slabs in the DFT code, with no zero-point terms. A learned potential proposed the structures, r²SCAN+rVV10 converged them, and any other method is a single point on those. This sort of step hasn't been checked against measurements. Where 17 of our saddles' energies from the gas were set against experiments, mostly for small molecules on silicon and metals, r²SCAN+rVV10 was off by 0.38 eV on average (70% of their mean size), and too low in 16. On the same structures the error was 0.30 eV (55%) in rev-vdW-DF2, 0.28 eV (51%) in RPBE. RPBE has no dispersion term, so can put a state that dispersion binds, as it does a large adsorbed molecule, far too high. The methods' agreement is therefore also counted without it."], "members": [{"member": "(10-10)", "r²SCAN+rVV10": -0.11, "HSE06-D3(BJ)": -0.21, "rev-vdW-DF2": -0.17, "RPBE": -0.15, "ωB97M-V": -0.31}, {"member": "(11-20)", "note": "In ωB97M-V another of its products lies lower. ", "r²SCAN+rVV10": 0.3, "HSE06-D3(BJ)": 0.34, "rev-vdW-DF2": 0.25, "RPBE": 0.28, "ωB97M-V": 0.24}], "agreement": {"margin": 0.03, "all methods but RPBE": {"on_each_member's_sign": {"agree": 2, "disagree": 0}, "on_each_pair's_order": {"agree": 1, "disagree": 0}}, "all methods": {"on_each_member's_sign": {"agree": 2, "disagree": 0}, "on_each_pair's_order": {"agree": 1, "disagree": 0}}, "HSE06-D3(BJ) against r²SCAN+rVV10": {"on_each_member's_sign": {"agree": 2, "disagree": 0}, "on_each_pair's_order": {"agree": 1, "disagree": 0}, "mean_difference": -0.03, "mean_absolute_difference_as_percent_of_the_mean_size": 34.1, "mean_absolute_difference_in_changes_between_members_as_percent_of_their_mean_size": 34.1}, "rev-vdW-DF2 against r²SCAN+rVV10": {"on_each_member's_sign": {"agree": 2, "disagree": 0}, "on_each_pair's_order": {"agree": 1, "disagree": 0}, "mean_difference": -0.055, "mean_absolute_difference_as_percent_of_the_mean_size": 26.8, "mean_absolute_difference_in_changes_between_members_as_percent_of_their_mean_size": 2.4}, "ωB97M-V against r²SCAN+rVV10": {"on_each_member's_sign": {"agree": 2, "disagree": 0}, "on_each_pair's_order": {"agree": 1, "disagree": 0}, "mean_difference": -0.13, "mean_absolute_difference_as_percent_of_the_mean_size": 63.4, "mean_absolute_difference_in_changes_between_members_as_percent_of_their_mean_size": 34.1}, "RPBE against r²SCAN+rVV10": {"on_each_member's_sign": {"agree": 2, "disagree": 0}, "on_each_pair's_order": {"agree": 1, "disagree": 0}, "mean_difference": -0.03, "mean_absolute_difference_as_percent_of_the_mean_size": 14.6, "mean_absolute_difference_in_changes_between_members_as_percent_of_their_mean_size": 4.9}}}]}